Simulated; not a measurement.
{"material": "amorphous SiO₂/largely crystalline HfO₂ with an oxide layer of 50% Be and 50% Nb", "family": "dipole layers between amorphous silica and largely crystalline hafnia", "design": {"dopant": "Nb", "codopant": "Be", "share": 50}, "added_cations_1e14_per_cm2": {"Be": 3.63, "Nb": 3.63}, "method": "Learned potentials made this structure. NEP89 quenched the two films, and PET-MAD relaxed them, and then, with every mass set to 25 u, melted the middle of the stack at 5000 K, held it at 3200 K for 4.5 ps, cooled it to 1400 K in 9 ps and then to 100 K, and relaxed it. r²SCAN at 500 eV (PAW, Γ point, dipole correction) then relaxed it for up to 12 steps, towards 0.12 eV/Å. Atoms tagged 0 stayed where the potentials put them, and those tagged 2 moved as one body. The undoped stacks' and crystalline oxides' values were calculated beforehand in the DFT code, with the same PAW files. A threshold shift is the vacuum step of a blank, which is the same stack with a layer of HfO₂, less this stack's.", "check_against_measurements": "This method missed its check: for six elements, differences between mean shifts were 0.32 V off, where 0.25 was allowed and predicting no change gives 0.44. That supports a large change's direction, and not its size. The other quantities are unchecked. No measured shift was compared for Be. No measured shift was compared for Nb.", "limits": "There is no silicon channel, gate metal or fixed charge, and the layer was put at the interface by hand. The potentials have no explicit long-range electrostatics. PET-MAD's energies favour large dipoles more than r²SCAN's do, so it probably exaggerates differences between layers. The slab's free faces can set its gap. The melt's height is fixed by an assumed volume for each oxide, which the added thickness mostly repeats.", "note": "This is one small glass. Its step scatters from glass to glass by 0.6 to 1.2 V, depending on the layer, so only the mean of many is a prediction. A state's shares are as the DFT code divides it among the atoms, and another division would give other shares.", "zero_of_the_shifts": "The blank only adds HfO₂ to HfO₂, which should shift nothing, yet its vacuum step lies 0.26 ± 0.05 V from that of the stack with no layer, for an unknown cause. So the zero of these shifts is unsure by about that much, and those from the blank were mostly more negative than the measured ones. This layer's mean shift is negative from the blank and positive from the stack with no layer, so the calculation doesn't show which way it moves a threshold.", "threshold_shift_of_all_cells_V": {"mean": -0.103, "standard_error": 0.074, "cells": 126, "mean_from_the_stack_with_no_layer": 0.166}, "r2SCAN": {"vacuum_step_hafnia_less_silica_eV": -1.479, "slab_gap_eV": 3.602, "highest_filled_state_shares": {"Si": 0.0, "O": 0.95, "Hf": 0.05, "Be": 0.0, "Nb": 0.0}, "lowest_empty_state_shares": {"Si": 0.0, "O": 0.31, "Hf": 0.04, "Be": 0.0, "Nb": 0.64}, "threshold_shift_V": -0.496, "largest_force_left_eV_per_angstrom": 0.081, "dopants": {"Be": {"effective_coordination_number": 3.7, "oxygen_bond_angstrom": 1.636, "share_of_its_oxygens_on_Si": 0.38, "share_of_its_oxygens_on_Hf": 0.62}, "Nb": {"effective_coordination_number": 4.3, "oxygen_bond_angstrom": 1.925, "share_of_its_oxygens_on_Si": 0.22, "share_of_its_oxygens_on_Hf": 0.56}}, "Si_O_Si_bridges": 43, "oxygens_on_one_Si": 10, "O_O_bonds": 0}, "structure_from_the_learned_potentials": {"cell_angstrom": [10.5, 10.5, 29.0], "elements": "Si Si O O O Si O Si Si O O Si O O Si O O O O O O Si O O Si Si Si Si O O O Si O O O O Si O Si O O O O O Si O O O Si O O Si O Si O O Si O O O Si O Si O O O O O Si O Si O O O O Hf O Hf O Hf O O Hf O Hf Hf O O Hf O O O Hf O Hf O Hf O O O Hf O Hf O Hf Hf O Hf O O O O O O O O O O O O Hf O O O O Hf Hf O O Hf O O O Hf Hf Hf O Hf O O Hf O O O O O Be O O O O Be O Nb Nb O O O O Be O Nb O Be O Nb", "tags": "0110110001000111101101101011110110011101111111001001001110100000110001002121111122221222211212122111112211122121112121212212121212222122211122111111111111111111111111", "positions_angstrom": [[5.265, 9.789, 6.378], [7.6, 5.714, 9.405], [10.179, 9.391, 12.324], [4.364, 3.748, 6.783], [8.588, 5.023, 10.482], [1.343, 4.375, 12.931], [2.082, 4.79, 7.434], [4.171, 7.804, 8.392], [0.012, 1.104, 7.105], [4.228, 9.908, 11.799], [4.382, 6.175, 8.111], [0.307, 8.926, 6.114], [2.952, 1.602, 7.588], [6.315, 8.321, 14.397], [9.286, 8.432, 11.502], [7.963, 3.503, 12.966], [4.668, 6.41, 15.16], [5.263, 8.869, 7.756], [9.526, 2.697, 10.937], [8.199, 0.934, 12.438], [6.665, 4.502, 8.904], [3.672, 8.368, 11.522], [1.784, 2.932, 9.333], [0.81, 10.486, 6.217], [1.549, 1.395, 13.948], [8.231, 9.89, 6.351], [4.79, 7.744, 14.205], [7.43, 6.941, 11.904], [2.932, 4.547, 12.616], [1.887, 0.39, 12.654], [0.596, 0.721, 8.603], [6.779, 4.418, 13.589], [1.133, 2.835, 13.37], [3.448, 6.298, 5.742], [4.139, 8.991, 5.452], [9.068, 6.912, 12.051], [3.189, 0.627, 11.662], [6.906, 2.524, 10.758], [2.056, 1.378, 8.921], [4.551, 7.493, 12.612], [9.366, 8.387, 9.904], [2.122, 8.309, 11.819], [6.829, 6.758, 10.403], [5.343, 3.753, 13.284], [9.974, 4.202, 10.479], [3.78, 2.067, 12.037], [1.498, 8.148, 5.323], [10.365, 4.466, 8.91], [8.159, 2.413, 11.775], [6.758, 9.815, 5.692], [2.825, 8.132, 7.533], [5.919, 3.38, 9.812], [8.307, 6.558, 8.203], [2.994, 7.885, 5.926], [4.057, 7.974, 9.986], [2.751, 0.582, 10.104], [4.185, 3.628, 12.174], [8.932, 0.849, 6.742], [0.558, 4.71, 11.549], [9.318, 9.075, 5.424], [3.603, 5.219, 7.003], [0.397, 2.699, 6.995], [4.455, 2.186, 7.39], [5.073, 0.924, 6.553], [4.789, 4.089, 10.733], [0.802, 5.323, 14.134], [5.297, 2.321, 8.789], [10.45, 8.149, 7.532], [1.056, 3.74, 8.104], [7.541, 8.674, 11.986], [9.045, 8.014, 8.362], [8.076, 9.159, 7.784], [2.141, 5.71, 23.618], [2.36, 4.386, 16.408], [9.137, 5.71, 23.614], [8.961, 8.787, 18.405], [6.791, 5.914, 12.922], [4.098, 5.966, 19.398], [3.823, 10.101, 18.164], [7.357, 1.122, 19.567], [9.13, 2.9, 23.674], [2.136, 0.459, 23.624], [0.388, 1.751, 23.252], [0.392, 0.498, 21.668], [3.738, 0.057, 16.108], [9.144, 9.589, 22.154], [9.142, 0.461, 23.625], [0.387, 3.224, 21.865], [3.889, 7.0, 23.25], [8.28, 9.702, 15.179], [7.383, 10.056, 18.32], [5.639, 8.15, 23.677], [7.322, 5.756, 19.65], [5.634, 0.459, 23.61], [2.249, 8.569, 18.453], [7.397, 0.492, 21.667], [2.14, 4.337, 22.146], [9.204, 1.972, 19.854], [2.755, 4.363, 19.407], [2.067, 1.892, 19.741], [6.279, 5.878, 16.496], [5.514, 9.934, 20.073], [9.134, 4.335, 22.148], [7.375, 5.746, 21.668], [0.235, 6.303, 19.612], [3.904, 1.021, 19.614], [2.193, 6.823, 16.125], [5.632, 4.34, 22.15], [2.141, 2.902, 23.674], [9.963, 7.27, 16.04], [2.139, 8.152, 23.676], [1.983, 9.46, 16.522], [10.176, 10.256, 17.608], [5.6, 1.995, 19.572], [7.394, 8.47, 21.865], [5.926, 0.472, 13.948], [5.634, 5.708, 23.628], [9.312, 9.839, 20.049], [3.877, 0.49, 21.662], [0.412, 2.49, 17.939], [5.64, 9.581, 22.147], [5.632, 2.9, 23.674], [0.349, 7.926, 18.408], [3.89, 8.466, 21.857], [7.632, 5.069, 17.794], [3.884, 1.75, 23.244], [10.406, 9.619, 15.608], [3.886, 3.214, 21.849], [5.632, 4.702, 20.071], [7.388, 6.999, 23.252], [0.392, 8.47, 21.855], [0.394, 5.747, 21.663], [7.382, 3.22, 21.855], [0.301, 0.857, 19.487], [0.392, 7.004, 23.246], [2.141, 9.588, 22.148], [3.893, 5.743, 21.666], [5.595, 8.921, 18.328], [3.697, 8.809, 14.81], [4.599, 5.307, 17.424], [7.385, 1.753, 23.246], [9.144, 8.15, 23.677], [3.981, 7.638, 18.104], [2.882, 1.337, 14.855], [8.833, 7.178, 19.631], [5.955, 7.186, 19.44], [1.168, 9.063, 12.776], [7.872, 2.379, 17.82], [1.964, 9.826, 19.97], [0.283, 0.812, 14.757], [5.6, 9.83, 16.423], [6.804, 8.927, 15.838], [9.178, 4.619, 19.887], [2.2, 3.295, 17.945], [0.455, 5.732, 15.982], [6.959, 4.654, 15.153], [9.66, 4.216, 16.247], [1.101, 8.662, 14.325], [0.482, 5.2, 18.025], [2.255, 8.244, 15.315], [2.218, 6.902, 19.759], [7.343, 10.113, 13.518], [7.036, 7.793, 16.996], [3.412, 5.741, 16.244], [3.443, 1.954, 17.528], [9.178, 3.597, 17.981]]}, "structure_after_r2SCAN": {"cell_angstrom": [10.5, 10.5, 29.0], "elements": "Si Si O O O Si O Si Si O O Si O O Si O O O O O O Si O O Si Si Si Si O O O Si O O O O Si O Si O O O O O Si O O O Si O O Si O Si O O Si O O O Si O Si O O O O O Si O Si O O O O Hf O Hf O Hf O O Hf O Hf Hf O O Hf O O O Hf O Hf O Hf O O O Hf O Hf O Hf Hf O Hf O O O O O O O O O O O O Hf O O O O Hf Hf O O Hf O O O Hf Hf Hf O Hf O O Hf O O O O O Be O O O O Be O Nb Nb O O O O Be O Nb O Be O Nb", "tags": "0110110001000111101101101011110110011101111111001001001110100000110001002121111122221222211212122111112211122121112121212212121212222122211122111111111111111111111111", "positions_angstrom": [[5.265, 9.789, 6.378], [7.592, 5.72, 9.399], [10.191, 9.402, 12.33], [4.364, 3.748, 6.783], [8.591, 5.054, 10.48], [1.398, 4.463, 12.886], [2.082, 4.79, 7.434], [4.171, 7.804, 8.392], [0.012, 1.104, 7.105], [4.256, 9.949, 11.784], [4.382, 6.175, 8.111], [0.307, 8.926, 6.114], [2.952, 1.602, 7.588], [6.41, 8.384, 14.325], [9.293, 8.452, 11.492], [7.978, 3.546, 12.924], [4.766, 6.496, 15.121], [5.263, 8.869, 7.756], [9.571, 2.742, 10.934], [8.278, 0.969, 12.395], [6.665, 4.502, 8.904], [3.694, 8.413, 11.505], [1.787, 2.933, 9.33], [0.81, 10.486, 6.217], [1.593, 1.486, 13.898], [8.231, 9.89, 6.351], [4.879, 7.822, 14.161], [7.435, 6.975, 11.873], [2.982, 4.606, 12.551], [1.904, 0.466, 12.611], [0.596, 0.721, 8.603], [6.804, 4.459, 13.562], [1.17, 2.929, 13.332], [3.448, 6.298, 5.742], [4.139, 8.991, 5.452], [9.069, 6.937, 12.054], [3.22, 0.67, 11.639], [6.947, 2.512, 10.724], [2.056, 1.378, 8.921], [4.581, 7.541, 12.586], [9.392, 8.389, 9.896], [2.142, 8.368, 11.783], [6.826, 6.782, 10.378], [5.365, 3.779, 13.298], [9.989, 4.25, 10.48], [3.822, 2.105, 12.01], [1.498, 8.148, 5.323], [10.365, 4.466, 8.91], [8.196, 2.448, 11.747], [6.758, 9.815, 5.692], [2.825, 8.132, 7.533], [5.942, 3.371, 9.804], [8.307, 6.558, 8.203], [2.994, 7.885, 5.926], [4.069, 7.996, 9.978], [2.777, 0.589, 10.088], [4.229, 3.662, 12.164], [8.932, 0.849, 6.742], [0.579, 4.796, 11.524], [9.318, 9.075, 5.424], [3.603, 5.219, 7.003], [0.397, 2.699, 6.995], [4.455, 2.186, 7.39], [5.073, 0.924, 6.553], [4.847, 4.114, 10.733], [0.921, 5.453, 14.081], [5.297, 2.321, 8.789], [10.45, 8.149, 7.532], [1.056, 3.74, 8.104], [7.566, 8.713, 11.928], [9.045, 8.014, 8.362], [8.076, 9.159, 7.784], [2.347, 5.894, 23.539], [2.524, 4.522, 16.31], [9.343, 5.894, 23.536], [9.162, 8.948, 18.374], [6.777, 5.948, 12.881], [4.282, 6.123, 19.335], [4.004, 10.258, 18.067], [7.549, 1.257, 19.48], [9.336, 3.084, 23.595], [2.342, 0.643, 23.545], [0.594, 1.935, 23.173], [0.598, 0.682, 21.59], [3.898, 0.184, 16.009], [9.349, 9.773, 22.076], [9.348, 0.645, 23.547], [0.593, 3.408, 21.787], [4.095, 7.184, 23.172], [8.375, 9.766, 15.116], [7.567, 10.179, 18.237], [5.844, 8.334, 23.599], [7.518, 5.927, 19.574], [5.84, 0.643, 23.532], [2.436, 8.724, 18.381], [7.602, 0.676, 21.589], [2.346, 4.521, 22.068], [9.399, 2.146, 19.756], [2.921, 4.527, 19.352], [2.266, 2.057, 19.668], [6.402, 5.96, 16.453], [5.707, 10.101, 19.983], [9.34, 4.519, 22.07], [7.581, 5.93, 21.59], [0.437, 6.453, 19.53], [4.103, 1.174, 19.526], [2.326, 6.968, 16.097], [5.838, 4.523, 22.072], [2.347, 3.086, 23.596], [10.09, 7.407, 16.007], [2.345, 8.336, 23.598], [2.137, 9.603, 16.455], [10.356, 10.403, 17.54], [5.807, 2.147, 19.489], [7.599, 8.654, 21.787], [5.994, 0.536, 13.882], [5.84, 5.892, 23.55], [9.501, 10.025, 19.982], [4.083, 0.674, 21.584], [0.614, 2.635, 17.858], [5.845, 9.765, 22.068], [5.837, 3.084, 23.596], [0.539, 8.081, 18.358], [4.096, 8.65, 21.779], [7.776, 5.175, 17.734], [4.09, 1.934, 23.166], [10.504, 9.714, 15.55], [4.092, 3.398, 21.771], [5.83, 4.874, 20.004], [7.594, 7.183, 23.174], [0.598, 8.654, 21.777], [0.599, 5.931, 21.585], [7.587, 3.404, 21.777], [0.505, 1.035, 19.403], [0.598, 7.187, 23.168], [2.346, 9.772, 22.07], [4.099, 5.927, 21.588], [5.77, 9.065, 18.236], [3.821, 8.918, 14.759], [4.721, 5.421, 17.388], [7.59, 1.937, 23.168], [9.35, 8.334, 23.599], [4.16, 7.783, 18.033], [2.93, 1.43, 14.796], [9.03, 7.334, 19.574], [6.147, 7.342, 19.355], [1.2, 9.122, 12.742], [8.067, 2.486, 17.714], [2.175, 9.996, 19.895], [0.319, 0.907, 14.692], [5.76, 9.933, 16.329], [6.935, 8.993, 15.757], [9.37, 4.774, 19.805], [2.387, 3.466, 17.869], [0.6, 5.879, 15.928], [7.036, 4.708, 15.117], [9.831, 4.36, 16.192], [1.223, 8.772, 14.292], [0.683, 5.343, 17.948], [2.381, 8.392, 15.29], [2.408, 7.068, 19.699], [7.412, 10.169, 13.466], [7.142, 7.873, 16.897], [3.548, 5.877, 16.18], [3.632, 2.133, 17.454], [9.345, 3.722, 17.918]]}, "run_times": ["melt and quench of 2 cells with the learned potential PET-MAD, 64 runs (166 atoms): 3,505 to 8,430 s each on 4 vCPUs (AMD EPYC).", "r²SCAN relaxation, 128 runs (166 atoms): 115 to 928 s each on 16 vCPUs (AMD EPYC, Intel Xeon).", "HSE06 single point, 4 runs (166 atoms): 408 to 660 s each on 16 vCPUs (AMD EPYC, Intel Xeon)."]}